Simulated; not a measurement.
{"film": "amorphous In–Ga–Zn oxide (In:Ga:Zn = 1:1:2)", "defect": "one added H", "method": "Plane-wave PAW DFT in VASP 6.6.1, with the potentials In_d, Ga_d_GW, Zn, O and H, at 450 eV, in a periodic amorphous cell of about 72 metal atoms, made self-consistent at the one k-point (¼, ¼, ¼). Each run begins with a rough one in PBEsol, which in a charged cell gives a BRMIX warning, as it starts from neutral atoms. Every run is a single point at a structure that r²SCAN relaxed in our DFT code, in a cell that a learned potential had quenched. A defect's structure is a minimum from a search about one site. It needn't be the lowest there, nor its charge the stable one. The cell has one defect for about 100 O, and a uniform background cancels any charge. Its O are matched to the perfect film's by the least movement, which also names any vacant site, and a distance from the defect is from the nearest of that site and its H. r²SCAN and LAK are meta-GGAs, and HSE06 is a screened hybrid. A shift is a core electron's binding energy, as XPS sees it, less its element's mean in the perfect cell. An initial-state shift has no hole, and is that of the depth of r²SCAN's 1s level, for the metals too. A shift with the hole comes from the cost in total energy of taking an electron from one atom's O 1s, In 3d, Ga 2p or Zn 2p shell and out of the cell, while the valence electrons relax, without spin, and the atoms and the other core electrons are held. That cost less the 1s level's depth is set against its mean over eight O, or two atoms of that metal, drawn at random from the perfect cell, and the difference is added to the initial-state shift. A defect's cell is aligned with the perfect one on the levels of the half of the atoms that lie furthest from the defect. The atoms described are any hydroxyl's O, the nearest metal to any H on metal and, where electrons are trapped, the nearby metal or pair of metals whose spheres gain most s electrons in r²SCAN. Beside an H, those must also match the metals that hold the electrons in our DFT code. If that leaves no O or no metal, the most changed one is added, which is that within 4 Å whose 1s level the defect moves most, up or down. In, Ga and Zn count as bonded to O within 2.65, 2.35 and 2.5 Å, and to H within 2.45, 2.2 and 2.25, and H to O within 1.3.", "film's_making": "The film is modelled by 8 cubic, periodic and stoichiometric cells of 162 atoms, with no surface and no hydrogen of their own. A learned potential cooled each from a melt, at 30 K/ps from 1,900 to 700 K, at no pressure. Most compositions were cooled more slowly, but those like this one then tend to crystallise. r²SCAN relaxed the cells to zero pressure, though a cube keeps a shear stress of about 1 GPa, and aged them: it put a vacancy (neutral, and +2) or a proton at each O, or a hydride beside each metal atom, relaxed, undid that and relaxed again, and kept any form that was over 0.04 eV lower with no O–O or metal–metal bond. A wider search can still find lower ones. A sputtered or ALD film isn't made so, and its structure may differ.", "known_errors": "An initial-state shift can have the wrong sign beside a defect: in our first 450 or so defects, r²SCAN's hole added 0.4 to 1.0 eV at a hydroxyl, and took 0.3 to 1.0 eV from a metal with trapped electrons, 0.2 ± 0.1 from a hydride's metal and 0.1 ± 0.2 from an O beside a vacancy. Beside a charged defect that was alone, with no free carriers, the shifts would be roughly 0.2 eV higher for each positive charge and lower for each negative one, which can be 100% of them, and that isn't added. The few drawn atoms leave the zero of the shifts with a hole unsure by about 0.04 eV, or 8% of a shift of 0.5 eV. In five defects' cells, a cutoff of 600 eV or four k-points moved r²SCAN's shifts by at most 0.01 eV, or 2% of their mean size. Between gases, such shifts were within about 5% of those of PySCF with all electrons, though each metal had only two or three gases. No larger cell was tried, and no second code has repeated a film.", "lab_check": "Against hydroxyls' measured O 1s shifts in eight crystalline hydroxides and oxyhydroxides, r²SCAN's were 14% (0.16 eV) off on average, mostly too small, which passes our bar of 25%. LAK's and HSE06's were 12% off. In amorphous InGaZnO₄, ZnGa₂O₄ and ZnAl₂O₄, seven separations of O 1s from a metal's line, less the same in that metal's own oxide, were 92% (0.23 eV) off in r²SCAN, which misses that bar, though the sources themselves scatter by 0.1 to 0.3 eV. The shifts of metal–metal bonds in GaSe and InSe had the right sign and were 33% too small, but are too few for a test. No shift at a vacancy or a hydride was checked.", "series": "XPS shifts: added H atoms in amorphous In–Ga–Zn oxide (In:Ga:Zn = 1:1:2)", "cell": {"name": "cell 5, site 118", "atoms_with_no_defect": "In18 Ga18 Zn36 O90", "side_Å": 12.83, "film's_density_g/cm³": 5.67}, "charge": "−1", "hydrogen_is": "a hydroxyl", "atoms_within_4_Å_of_the_defect_or_described_below,_by_their_numbers_in_this_cell,_xyz_in_Å": "H 162: 0.00 0.00 0.00; O 142: -0.23 0.86 0.37; Ga 22: -0.83 0.78 2.17; O 160: 1.72 1.07 -1.87; Zn 51: -1.21 2.35 -0.84; O 123: -1.87 -1.97 0.78; O 117: 0.43 -2.74 -0.59; In 8: 1.85 2.19 -0.01; O 161: 2.53 0.75 1.29; Ga 20: -1.40 -2.53 -0.91; O 118: -0.37 -0.70 3.08; Zn 55: 0.14 1.61 -2.85; O 102: -1.96 -1.40 -2.27; O 111: -0.02 2.35 2.75; Zn 58: 2.16 -2.53 -1.43; O 116: 0.36 3.52 -0.79; In 0: -0.63 -2.63 2.43; O 125: -2.74 0.72 2.31; O 153: -1.91 3.05 0.82; In 2: -2.89 0.72 -2.36; Zn 41: -3.21 -1.27 1.91", "about_this_form": ["A wider search in r²SCAN has since found a lower form at this site and charge.", "Its H is bonded as at charge +1, and metals nearby trap the two further electrons. Except in Ga-rich films with no In, such forms nearly always lie over their site's form at +1 in HSE06, even with the Fermi level at the conduction edge.", "The film doesn't go back once this defect is undone, so its changes include a lasting rearrangement."], "atoms": [{"line": "O 1s of atom 142", "is": "a hydroxyl's O", "neighbours_(and_how_many_O_each_metal_has)": "Ga at 1.89 Å (4 O), Zn at 2.16 Å (3 O), In at 2.50 Å (6 O); H at 0.966 Å", "from_the_defect_Å": 0.97, "in_the_perfect_film": "Zn at 1.91 Å (4 O), Zn at 1.92 Å (4 O), In at 2.02 Å (6 O)", "moved_from_there_Å": 2.74, "initial-state_shift_in_r²SCAN_eV": 0.88, "of_which_the_change_from_the_perfect_film_eV": 1.56, "shift_with_the_hole_eV": {"r²SCAN": 1.61, "LAK": 1.73, "HSE06": 1.62}}, {"line": "Zn 2p of atom 51", "is": "a metal with a share of the trapped electrons", "neighbours": "O at 1.94, 1.96 and 2.16 Å; nearest metal Zn at 2.53 Å", "from_the_defect_Å": 2.77, "in_the_perfect_film": "O at 1.91, 1.93, 2.00 and 2.03 Å; nearest metal In at 3.02 Å", "moved_from_there_Å": 1.19, "s_electrons_gained_in_r²SCAN": 0.09, "initial-state_shift_in_r²SCAN_eV": 1.08, "of_which_the_change_from_the_perfect_film_eV": 1.38, "shift_with_the_hole_eV": {"r²SCAN": 0.23, "LAK": 0.15, "HSE06": 0.19}}], "other_atoms_within_4_Å": {"columns": "the atom (and its neighbours), its distance from the defect in Å, its initial-state shift in r²SCAN, and the change in that from the perfect film, in eV", "rows": ["Ga 22 (4 O) 2.45 0.06 0.24", "O 160 (InZn2) 2.76 -0.68 0.07", "O 123 (InGaZn) 2.83 -0.25 0.02", "O 117 (InGaZn) 2.84 -0.04 0.12", "In 8 (6 O, was 5 O) 2.87 -0.09 0.02", "O 161 (InGaZn) 2.94 -0.36 -0.10", "Ga 20 (4 O) 3.03 -0.02 0.04", "O 118 (InGaZn) 3.18 -0.47 0.10", "Zn 55 (3 O, was 4 O) 3.28 0.54 1.13", "O 102 (In2Ga) 3.30 -0.23 -0.11", "O 111 (Ga2Zn) 3.62 0.07 -0.09", "Zn 58 (4 O) 3.63 0.13 0.17", "O 116 (In2Zn2) 3.63 0.05 0.24", "In 0 (5 O) 3.63 -0.07 -0.01", "O 125 (In2GaZn) 3.65 0.35 0.09", "O 153 (InGaZn) 3.69 -0.38 0.18", "In 2 (5 O, was 6 O) 3.80 0.49 0.59", "Zn 41 (4 O) 3.94 0.30 0.07"]}, "initial-state_shifts_in_r²SCAN_of_the_cell's_89_O_other_than_a_hydroxyl's": {"mean_change_from_the_perfect_film_of_the_10_within_4_Å_eV": 0.05, "greatest_eV": {"here": 0.73, "at_the_same_sites_in_the_perfect_film": 0.72}, "number_over_+0.8_eV": {"here": 0, "at_the_same_sites_in_the_perfect_film": 0}}, "rough_addition_to_the_shifts_beside_the_defect_if_it_were_alone,_with_no_background_or_free_carriers,_as_a_point_charge_in_the_film's_calculated_static_permittivity_eV": -0.23, "mean_seconds_for_one_hole_on_16_vCPUs,_with_the_last_two_starting_from_r²SCAN's_orbitals": {"the start in PBEsol": 248, "r²SCAN": 403, "LAK": 456, "HSE06": 2420}, "run_times": ["r²SCAN ground state, with core levels and field gradients, in VASP, 2 runs (162 to 163 atoms): 559 to 1,077 s each on 16 vCPUs (AMD EPYC).", "single points with a core hole in r²SCAN, then LAK, then HSE06, in VASP, 2 runs (163 atoms): 3,525 to 3,532 s each on 16 vCPUs (AMD EPYC).", "LAK ground state, with core levels and field gradients, in VASP (163 atoms): 771 s on 16 vCPUs (AMD EPYC).", "HSE06 ground state, with core levels and field gradients, in VASP (163 atoms): 3,894 s on 16 vCPUs (AMD EPYC)."]}